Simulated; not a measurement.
{"subject": "A step of wet etching: the Si–N bond of Si(NH₂)₂F–N(SiH₃)₂, attacked in water by OH⁻ with N(CH₃)₄⁺, with 3 further water molecules", "context": "The cluster is a free molecule that stands for one site of silicon nitride, with no lattice to hold it. The etchant is met in concentrated TMAH. Clusters and etchants are crossed systematically, so this needn't be a workable etch, and one step's rate isn't a film's etch rate.", "cluster_smiles": "N[Si:1](N)(F)[N:2]([SiH3])[SiH3]", "etchant_smiles": "[OH-:3].C[N+](C)(C)C", "numbered_atoms": "1 is the centre, 2 leaves it, and 3 or an atom like it attacks. Protons on N, O, S and halogens are free to move, so the names are of the starting forms.", "total_charge": 0, "method": {"search": "A learned potential (OrbMol-v2), with a correction for the solvent that we fitted to DFT, searched at random for the complexes, intermediates and saddles, with protons passing directly or by way of the other molecules. It kept only paths on which the named etchant breaks the named bond, though a water may bind the centre too, and which leave the cluster's other bonds whole. So an attack by another of the molecules, on another bond or on a capping group may be faster. Most of that search ran on a quicker network that we taught to copy the potential, which then refined the lowest. All structures are closed shells, so no path by way of radicals, or of the solid's own electrons and holes, was searched.", "structures_and_vibrations": "B3LYP-D4 in PySCF, in a C-PCM continuum of water with SMD's radii (but at least 2 Å for metals), then converged the lowest candidates, followed each saddle downhill to both its ends by relaxations in short steps, and gave the vibrations, by differences of its forces. Its basis is def2-SVP on H to F, and def2-TZVP on heavier atoms without the main groups' f functions, with diffuse functions on N, chalcogens and halogens. Every structure, vibration and energy here is from DFT or beyond. ", "energies": "Final energies are single points by PySCF, in the def2-TZVPD basis with density fitting, in SMD's continuum of water at 25 °C, with SMD18's radii for Br and I and at least 2 Å for each metal. Elements past Kr have def2's scalar-relativistic core potentials, and there is no other relativity, no spin–orbit coupling and no counterpoise correction. The second continuum is C-PCM, with 1.2 times the van der Waals radii (1.32 Å for H, and at least 2.4 Å for metals) and no surface tensions. The values in a vacuum are on the same structures. There most ions with two or more negative charges don't bind their last electrons, which only the basis holds in. CCSD(T) is a composite estimate of its basis limit in a vacuum, with ωB97M-V's solvation energy added: Hartree–Fock in quadruple zeta, MP2's correlation extrapolated from triple and quadruple zeta (both by PySCF), and Psi4's DLPNO-CCSD(T) less its local MP2 in triple zeta, with its normal cut-offs, but for a tight one on pairs and looser ones on triples. The bases are jun-cc-pV(n+d)Z for H, B to F and Al to Cl, cc-pwCVnZ for the d block, and aug-cc-pwCVnZ less its highest diffuse shell for the heavier p block, with core potentials from Cu on. The d block's outer cores and the heavier p block's d shells are correlated, and other cores are frozen. On 14 small reactions of ours, the local approximation was 0.014 eV (0.6% of their mean size) from canonical CCSD(T) on average, and at most 0.04 eV (3%), and bound every complex a little too weakly.", "charges_and_bond_orders": "Charges, Wiberg's bond orders (both in intrinsic atomic orbitals) and frontier levels are ωB97M-V's in SMD. Atoms are numbered by their lines in that point's own structure, and angles are in degrees.", "free_energies": "A free energy adds to each method's energy the zero-point and thermal terms of a rigid rotor and harmonic oscillator, with Grimme's free-rotor entropy for soft modes, at 1 mol/L. Each state is the lowest arrangement that was found for it, with no symmetry number or entropy of conformers, so values are for one bond. Changes of conformer and of hydrogen bonds, the moves of protons away from an intermediate's centre or within the reactants' and products' complexes, and a metal's uptake of water are all taken to be fast.", "barriers_and_rates": "The barrier is the largest rise in free energy along the path, from the separate reactants, their complex, or any intermediate that is reached before that rise's top. B3LYP-D4, with estimated thermal terms, judges which minima off the path are so reached. But where such a minimum seemed deep enough to raise the barrier, and its way in lay within about 30 kJ/mol of that top, ωB97M-V at 25 °C settles it for all methods. Every method's barrier is along the path that is lowest by ωB97M-V, which needn't be its own lowest. Rates are Eyring's, with no tunnelling or recrossing. The continuum is that of pure water at 25 °C at every temperature, which is a rough stand-in for a hot or concentrated bath, and its own entropy is counted in the energy. Bringing molecules together costs a gas's entropy here, so a barrier from the separate reactants probably grows too fast with temperature, by roughly 15 kJ/mol in 100 K, and these rates give no reliable activation energy."}, "known_errors": "These calculations missed their check against measurements, in every method. On 31 measured rates of molecules in water, ωB97M-V's barriers are 13 kJ/mol (17%) off on average, which is over a hundredfold in rate. It orders 49 of 53 clearly different pairs of molecules' rates rightly, but its differences are about as far off as the measured ones are large. Against 19 etch rates of Si, Ge and their compounds, each taken as one site's barrier, it's 27 kJ/mol (30%) off, and orders only 16 of 21 clear pairs rightly, so it doesn't predict selectivities. Its 22 activation energies are 30 kJ/mol (51%) too low on average. No molecule tested an oxidation, fluoride's attack on Si, or any bond of Si or Ge but Si–O, and nothing tested HfO₂, ZrO₂, a low-k film or any III–V compound but AlN. For Si–N bonds, ωB97M-V's barriers are 38 kJ/mol (40%) too low on average against six etch rates of silicon nitride, and they wrongly make it faster than silica in dilute HF. Water's own path also runs in such a bath, so a barrier above water's doesn't mean that this etchant slows the step. In our own tests, three new searches in place of the one, with an earlier and less thorough way of following them up, moved 102 barriers by 4 kJ/mol (6%) on average, 13 of them by over 10, and by at most 26. Converging and vibrating the structures again in a triple-zeta basis on every atom moved 21 smaller cases' barriers by 1.2 kJ/mol (1.4%) on average, and by at most 4. The forces leave out the grid's response. Adding it, on a finer grid, moved 34 structures' free energies by 0.3 kJ/mol on average (0.4% of a typical barrier), and by at most 3.", "separate_reactants": {"about": "The zero of every level is the cluster alone at 1 mol/L, and the etchant together with its waters at 1 mol/L, each in the continuum. That leaves out the coming together of C₄H₁₂N⁺ and OH⁻ from a dilute bath, whose free energy is +6 kJ/mol by ωB97M-V at 1 mol/L, from three waters round each.", "cluster": {"centre": "Si2", "centre's_charge": 1.84, "centre's_neighbours": [{"atoms": "Si2–N5", "group": "N(Si)(Si), which leaves", "length_ang": 1.726, "bond_order": 0.73, "charge": -1.35, "hydrogen_bonds_accepted": 0}, {"atoms": "Si2–N1", "group": "NH₂", "length_ang": 1.691, "bond_order": 0.86, "charge": -1.05, "hydrogen_bonds_accepted": 0, "angle_from_the_leaving_atom": 110}, {"atoms": "Si2–N3", "group": "NH₂", "length_ang": 1.693, "bond_order": 0.84, "charge": -1.05, "hydrogen_bonds_accepted": 0, "angle_from_the_leaving_atom": 114}, {"atoms": "Si2–F4", "group": "F", "length_ang": 1.635, "bond_order": 0.59, "charge": -0.6, "hydrogen_bonds_accepted": 0, "angle_from_the_leaving_atom": 105}], "highest_filled_eV": -9.844, "lowest_empty_eV": 0.848}, "etchant_with_its_waters": {"molecules": "C₄H₁₂N⁺ + OH⁻ + 3 H₂O", "highest_filled_eV": -9.823}}, "mechanism": "associative: the centre takes a new group, and the bond breaks afterwards", "lowest_path_found": [{"point": "the reactants' complex", "molecules": "Si₃H₁₀N₃F + C₄H₁₂N⁺ + OH⁻ + 3 H₂O", "free_energy_at_25_C_kJ_per_mol": {"ωB97M-V": 31.8, "PBE0-D3(BJ)": 27.2, "r²SCAN-D4": 30.2, "LC-ωPBE-D3(BJ)": 32.7, "ωB97M-V in C-PCM": 37.2}, "energy_without_thermal_terms_by_ωB97M-V_kJ_per_mol": -41.0, "centre": "Si2", "centre's_charge": 1.84, "centre's_neighbours": [{"atoms": "Si2–N5", "group": "N(Si)(Si), which leaves", "length_ang": 1.723, "bond_order": 0.75, "charge": -1.34, "hydrogen_bonds_accepted": 0}, {"atoms": "Si2–N1", "group": "NH₂", "length_ang": 1.705, "bond_order": 0.83, "charge": -1.02, "hydrogen_bonds_accepted": 1, "angle_from_the_leaving_atom": 111}, {"atoms": "Si2–N3", "group": "NH₂", "length_ang": 1.7, "bond_order": 0.82, "charge": -1.03, "hydrogen_bonds_accepted": 1, "angle_from_the_leaving_atom": 114}, {"atoms": "Si2–F4", "group": "F", "length_ang": 1.632, "bond_order": 0.6, "charge": -0.59, "hydrogen_bonds_accepted": 0, "angle_from_the_leaving_atom": 107}]}, {"point": "saddle 1", "what": "Between the two ends of its descents, Si2–O15 forms and H43 moves from O15 to O8.", "unstable_mode_per_cm": "86i", "that_mode_mostly_changes": ["Si2–O15"], "free_energy_at_25_C_kJ_per_mol": {"ωB97M-V": 41.0, "PBE0-D3(BJ)": 45.4, "r²SCAN-D4": 41.3, "LC-ωPBE-D3(BJ)": 46.9, "ωB97M-V in C-PCM": 38.2}, "energy_without_thermal_terms_by_ωB97M-V_kJ_per_mol": -30.1, "centre": "Si2", "centre's_charge": 1.81, "centre's_neighbours": [{"atoms": "Si2–N5", "group": "N(Si)(Si), which leaves", "length_ang": 1.741, "bond_order": 0.7, "charge": -1.34, "hydrogen_bonds_accepted": 0}, {"atoms": "Si2–N1", "group": "NH₂", "length_ang": 1.7, "bond_order": 0.83, "charge": -1.03, "hydrogen_bonds_accepted": 0, "angle_from_the_leaving_atom": 112}, {"atoms": "Si2–N3", "group": "NH₂", "length_ang": 1.72, "bond_order": 0.78, "charge": -1.01, "hydrogen_bonds_accepted": 1, "angle_from_the_leaving_atom": 115}, {"atoms": "Si2–F4", "group": "F", "length_ang": 1.661, "bond_order": 0.56, "charge": -0.62, "hydrogen_bonds_accepted": 0, "angle_from_the_leaving_atom": 103}, {"atoms": "Si2–O15", "group": "OH₂", "length_ang": 2.468, "bond_order": 0.15, "charge": -0.79, "hydrogen_bonds_accepted": 0, "angle_from_the_leaving_atom": 84}], "other_changing_bonds": [{"atoms": "O8–H43", "length_ang": 1.545, "bond_order": 0.2}, {"atoms": "O15–H43", "length_ang": 1.028, "bond_order": 0.66}]}, {"point": "intermediate 1", "what": "an adduct", "molecules": "Si₃H₁₁N₃OF⁻ + C₄H₁₂N⁺ + 3 H₂O", "free_energy_at_25_C_kJ_per_mol": {"ωB97M-V": -15.0, "PBE0-D3(BJ)": -12.5, "r²SCAN-D4": -14.2, "LC-ωPBE-D3(BJ)": -11.6, "ωB97M-V in C-PCM": -19.3}, "energy_without_thermal_terms_by_ωB97M-V_kJ_per_mol": -105.5, "centre": "Si2", "centre's_charge": 1.77, "centre's_neighbours": [{"atoms": "Si2–N5", "group": "N(Si)(Si), which leaves", "length_ang": 1.783, "bond_order": 0.66, "charge": -1.32, "hydrogen_bonds_accepted": 0}, {"atoms": "Si2–N1", "group": "NH₂", "length_ang": 1.767, "bond_order": 0.73, "charge": -0.99, "hydrogen_bonds_accepted": 1, "angle_from_the_leaving_atom": 118}, {"atoms": "Si2–N3", "group": "NH₂", "length_ang": 1.758, "bond_order": 0.73, "charge": -0.99, "hydrogen_bonds_accepted": 1, "angle_from_the_leaving_atom": 119}, {"atoms": "Si2–F4", "group": "F", "length_ang": 1.774, "bond_order": 0.42, "charge": -0.66, "hydrogen_bonds_accepted": 0, "angle_from_the_leaving_atom": 89}, {"atoms": "Si2–O15", "group": "OH", "length_ang": 1.784, "bond_order": 0.53, "charge": -0.9, "hydrogen_bonds_accepted": 1, "angle_from_the_leaving_atom": 94}], "imaginary_modes_counted_as_real_per_cm": ["8i"]}, {"point": "saddle 2", "what": "Between the two ends of its descents, Si2–N5 breaks and H27 moves from O8 to N5.", "unstable_mode_per_cm": "83i", "that_mode_mostly_changes": ["Si2–N5"], "free_energy_at_25_C_kJ_per_mol": {"ωB97M-V": 39.1, "PBE0-D3(BJ)": 36.9, "r²SCAN-D4": 35.0, "LC-ωPBE-D3(BJ)": 47.2, "ωB97M-V in C-PCM": 38.6}, "energy_without_thermal_terms_by_ωB97M-V_kJ_per_mol": -42.6, "centre": "Si2", "centre's_charge": 1.86, "centre's_neighbours": [{"atoms": "Si2–N5", "group": "N(Si)(Si), which leaves", "length_ang": 2.635, "bond_order": 0.16, "charge": -1.37, "hydrogen_bonds_accepted": 1}, {"atoms": "Si2–N1", "group": "NH₂", "length_ang": 1.721, "bond_order": 0.78, "charge": -1.01, "hydrogen_bonds_accepted": 1, "angle_from_the_leaving_atom": 84}, {"atoms": "Si2–N3", "group": "NH₂", "length_ang": 1.727, "bond_order": 0.76, "charge": -1.0, "hydrogen_bonds_accepted": 1, "angle_from_the_leaving_atom": 85}, {"atoms": "Si2–F4", "group": "F", "length_ang": 1.651, "bond_order": 0.56, "charge": -0.62, "hydrogen_bonds_accepted": 0, "angle_from_the_leaving_atom": 175}, {"atoms": "Si2–O8", "group": "OH", "length_ang": 1.656, "bond_order": 0.74, "charge": -0.9, "hydrogen_bonds_accepted": 0, "angle_from_the_leaving_atom": 78}]}, {"point": "the products' complex", "molecules": "SiH₄N₂OF⁻ + C₄H₁₂N⁺ + Si₂H₇N + 3 H₂O", "free_energy_at_25_C_kJ_per_mol": {"ωB97M-V": -32.8, "PBE0-D3(BJ)": -34.4, "r²SCAN-D4": -38.3, "LC-ωPBE-D3(BJ)": -26.9, "ωB97M-V in C-PCM": -34.5}, "energy_without_thermal_terms_by_ωB97M-V_kJ_per_mol": -106.2, "centre": "Si2", "centre's_charge": 1.84, "centre's_neighbours": [{"atoms": "Si2–N5", "group": "NH(Si)(Si), which leaves", "length_ang": 4.057, "bond_order": 0, "charge": -1.21, "hydrogen_bonds_accepted": 0}, {"atoms": "Si2–N1", "group": "NH₂", "length_ang": 1.733, "bond_order": 0.75, "charge": -1.03, "hydrogen_bonds_accepted": 1}, {"atoms": "Si2–N3", "group": "NH₂", "length_ang": 1.737, "bond_order": 0.73, "charge": -1.03, "hydrogen_bonds_accepted": 1}, {"atoms": "Si2–F4", "group": "F", "length_ang": 1.654, "bond_order": 0.57, "charge": -0.61, "hydrogen_bonds_accepted": 0}, {"atoms": "Si2–O8", "group": "O", "length_ang": 1.575, "bond_order": 1.01, "charge": -1.08, "hydrogen_bonds_accepted": 2}]}], "barrier": {"at_25_C_kJ_per_mol": {"ωB97M-V": 54.0, "PBE0-D3(BJ)": 49.3, "r²SCAN-D4": 49.2, "LC-ωPBE-D3(BJ)": 58.8, "ωB97M-V in C-PCM": 57.9}, "range_over_the_methods_kJ_per_mol": 9.6, "that_range_as_percent_of_ωB97M-V's_barrier": 18, "by_ωB97M-V_it_runs": "from intermediate 1 to saddle 2", "its_parts_by_ωB97M-V_kJ_per_mol": {"energy_in_a_vacuum": 83.8, "the_continuum": -20.9, "zero_point_energy": -6.8, "thermal_enthalpy": 1.4, "minus_T_times_entropy": -3.4}, "the_same_rise_by_the_structures'_B3LYP-D4_kJ_per_mol": 52.9}, "rates": [{"celsius": 25, "barrier_by_ωB97M-V_kJ_per_mol": 54.0, "log10_of_the_rate_per_second_with_1_mol_per_L_of_etchant_with_its_parts_together": {"ωB97M-V": 3.3, "PBE0-D3(BJ)": 4.2, "r²SCAN-D4": 4.2, "LC-ωPBE-D3(BJ)": 2.5, "ωB97M-V in C-PCM": 2.6}}, {"celsius": 80, "barrier_by_ωB97M-V_kJ_per_mol": 53.5, "log10_of_the_rate_per_second_with_1_mol_per_L_of_etchant_with_its_parts_together": {"ωB97M-V": 5.0, "PBE0-D3(BJ)": 4.4, "r²SCAN-D4": 5.0, "LC-ωPBE-D3(BJ)": 4.1, "ωB97M-V in C-PCM": 4.4}}], "other_minima": [{"point": "intermediate 2", "what": "an adduct", "molecules": "Si₃H₁₂N₃OF + C₄H₁₂N⁺ + OH⁻ + 2 H₂O", "free_energy_at_25_C_kJ_per_mol": {"ωB97M-V": -7.0, "PBE0-D3(BJ)": -5.4, "r²SCAN-D4": -11.6, "LC-ωPBE-D3(BJ)": -4.6, "ωB97M-V in C-PCM": -14.7}, "energy_without_thermal_terms_by_ωB97M-V_kJ_per_mol": -85.2, "centre": "Si2", "centre's_charge": 1.78, "centre's_neighbours": [{"atoms": "Si2–N5", "group": "N(Si)(Si), which leaves", "length_ang": 1.779, "bond_order": 0.63, "charge": -1.34, "hydrogen_bonds_accepted": 0}, {"atoms": "Si2–N1", "group": "NH₃", "length_ang": 2.042, "bond_order": 0.38, "charge": -0.77, "hydrogen_bonds_accepted": 0, "angle_from_the_leaving_atom": 89}, {"atoms": "Si2–N3", "group": "NH₂", "length_ang": 1.718, "bond_order": 0.81, "charge": -1.02, "hydrogen_bonds_accepted": 0, "angle_from_the_leaving_atom": 117}, {"atoms": "Si2–F4", "group": "F", "length_ang": 1.722, "bond_order": 0.48, "charge": -0.66, "hydrogen_bonds_accepted": 0, "angle_from_the_leaving_atom": 94}, {"atoms": "Si2–O8", "group": "OH", "length_ang": 1.652, "bond_order": 0.76, "charge": -0.94, "hydrogen_bonds_accepted": 0, "angle_from_the_leaving_atom": 113}]}], "ways_into_side_wells": [{"from": "intermediate 2", "to": "an adduct", "point": "saddle 3", "what": "Between the two ends of its descents, Si2–O8 forms and H18 moves from O8 to O16.", "unstable_mode_per_cm": "122i", "that_mode_mostly_changes": ["Si2–O8"], "free_energy_at_25_C_kJ_per_mol": {"ωB97M-V": 48.6, "PBE0-D3(BJ)": 55.6, "r²SCAN-D4": 45.0, "LC-ωPBE-D3(BJ)": 52.5, "ωB97M-V in C-PCM": 53.2}, "energy_without_thermal_terms_by_ωB97M-V_kJ_per_mol": -38.9, "centre": "Si2", "centre's_charge": 1.78, "centre's_neighbours": [{"atoms": "Si2–N5", "group": "N(Si)(Si), which leaves", "length_ang": 1.799, "bond_order": 0.62, "charge": -1.32, "hydrogen_bonds_accepted": 0}, {"atoms": "Si2–N1", "group": "NH₂", "length_ang": 1.798, "bond_order": 0.68, "charge": -0.98, "hydrogen_bonds_accepted": 1, "angle_from_the_leaving_atom": 104}, {"atoms": "Si2–N3", "group": "NH₃", "length_ang": 1.983, "bond_order": 0.43, "charge": -0.73, "hydrogen_bonds_accepted": 0, "angle_from_the_leaving_atom": 92}, {"atoms": "Si2–F4", "group": "F", "length_ang": 1.721, "bond_order": 0.48, "charge": -0.63, "hydrogen_bonds_accepted": 0, "angle_from_the_leaving_atom": 95}, {"atoms": "Si2–O8", "group": "OH₂", "length_ang": 2.336, "bond_order": 0.21, "charge": -0.79, "hydrogen_bonds_accepted": 0, "angle_from_the_leaving_atom": 169}, {"atoms": "Si2–O14", "group": "OH", "length_ang": 1.698, "bond_order": 0.65, "charge": -0.95, "hydrogen_bonds_accepted": 0, "angle_from_the_leaving_atom": 97}], "other_changing_bonds": [{"atoms": "O8–H18", "length_ang": 1.06, "bond_order": 0.6}, {"atoms": "O16–H18", "length_ang": 1.453, "bond_order": 0.26}]}], "net_reaction": {"about": "That bond's reaction with the neutral reagent, between separate molecules in the continuum with no explicit water, each at 1 mol/L but for water, which is pure. Against eight measured equilibria, ωB97M-V's net reactions are 28 kJ/mol (109%) too favourable for the four in which HF replaces a borate's OH, and 6 (47%) off on average for the rest.", "smiles": "N[Si](N)(F)N([SiH3])[SiH3] + O >> N[Si](N)(O)F + [SiH3]N[SiH3]", "free_energy_at_25_C_kJ_per_mol": {"ωB97M-V": -40.2, "PBE0-D3(BJ)": -36.4, "r²SCAN-D4": -42.7, "LC-ωPBE-D3(BJ)": -33.9, "CCSD(T)": -40.5, "ωB97M-V in C-PCM": -43.6}, "energy_without_thermal_terms_by_ωB97M-V_kJ_per_mol": -21.1}, "other_saddles_or_held_points": {"about": "These are the structures' own B3LYP-D4 energies, with no thermal terms, above the reactants' complex. None is on the paths above.", "list": [{"between": ["intermediate 2", "a side reaction's product"], "is_a_saddle": true, "energy_kJ_per_mol": -30.0, "changing_bonds_ang": ["N–Si 2.17", "O–H 1.24", "O–H 1.18"]}, {"between": ["an adduct", "an adduct"], "is_a_saddle": true, "energy_kJ_per_mol": -29.3, "changing_bonds_ang": ["N–H 1.35", "O–H 1.17"]}, {"between": ["intermediate 2", "intermediate 1"], "is_a_saddle": true, "energy_kJ_per_mol": -25.6, "changing_bonds_ang": ["N–H 1.20", "O–H 1.34"]}, {"between": ["an adduct", "an adduct"], "is_a_saddle": true, "energy_kJ_per_mol": -23.9, "changing_bonds_ang": ["O–H 1.25", "O–H 1.18"]}, {"between": ["the products' complex", "an adduct"], "is_a_saddle": true, "energy_kJ_per_mol": 18.9, "changing_bonds_ang": ["Si–N 2.77"]}, {"between": ["the products' complex", "an adduct"], "is_a_saddle": true, "energy_kJ_per_mol": 23.5, "changing_bonds_ang": ["Si–N 2.65"]}, {"between": ["the products' complex", "a side reaction's product"], "is_a_saddle": true, "energy_kJ_per_mol": 25.0, "changing_bonds_ang": ["Si–N 2.54", "Si–O 3.07"]}, {"between": ["an adduct", "an adduct"], "is_a_saddle": true, "energy_kJ_per_mol": 30.9, "changing_bonds_ang": ["N–H 1.19", "O–H 1.36"]}, {"between": ["the products' complex", "an adduct"], "is_a_saddle": true, "energy_kJ_per_mol": 37.9, "changing_bonds_ang": ["Si–N 2.39"]}, {"between": ["intermediate 1", "a side reaction's product"], "is_a_saddle": true, "energy_kJ_per_mol": 47.4, "changing_bonds_ang": ["N–Si 1.99", "N–H 1.32", "O–H 1.21"]}]}, "starts_in_the_search": 8016, "series": ["Si–N(SiH₃)₂, with NH₂ or F on the centre, in which what changes is the number of F groups on the centre", "Si(NH₂)₂F–N(SiH₃)₂ with each etchant"], "structures_ang": {"the separate cluster": ["N -1.339 1.796 0.476", "Si -0.889 0.515 -0.531", "N -0.374 1.101 -2.033", "F -2.151 -0.463 -0.886", "N 0.255 -0.498 0.272", "Si 1.893 -0.564 -0.332", "Si -0.179 -1.486 1.644", "H -2.050 2.472 0.205", "H -1.213 1.762 1.484", "H -0.314 0.521 -2.866", "H 0.158 1.963 -2.122", "H 2.510 0.783 -0.389", "H 2.661 -1.410 0.616", "H 1.971 -1.177 -1.681", "H 0.676 -1.174 2.817", "H -0.023 -2.931 1.339", "H -1.594 -1.210 1.988"], "the reactants' complex": ["N -1.957 -0.778 0.592", "Si -1.818 -1.613 -0.888", "N -0.769 -2.943 -0.738", "F -3.249 -2.294 -1.278", "N -1.402 -0.534 -2.165", "Si -0.036 -0.917 -3.191", "Si -2.389 0.845 -2.591", "O 1.186 -3.092 2.650", "C 1.326 3.743 -0.345", "N 1.006 2.548 0.501", "C -0.406 2.651 0.997", "C 1.156 1.303 -0.320", "C 1.944 2.495 1.669", "O 0.117 -0.683 2.736", "O -1.063 -4.267 1.901", "O 2.039 -2.513 0.278", "H -2.137 0.224 0.580", "H -2.512 -1.215 1.327", "H -0.822 -3.694 -1.426", "H 0.204 -2.790 -0.441", "H -0.230 -2.192 -3.922", "H 1.224 -0.997 -2.417", "H 0.069 0.191 -4.175", "H -1.599 2.099 -2.521", "H -3.515 0.921 -1.631", "H -2.924 0.712 -3.969", "H 1.807 -3.417 3.317", "H 2.359 3.650 -0.702", "H 1.214 4.645 0.269", "H 0.629 3.766 -1.191", "H -0.619 1.779 1.623", "H -0.503 3.575 1.579", "H -1.077 2.672 0.131", "H 0.901 0.439 0.302", "H 2.193 1.237 -0.669", "H 0.469 1.374 -1.169", "H 1.701 1.611 2.269", "H 2.970 2.428 1.287", "H 1.815 3.408 2.261", "H -0.464 -0.712 1.949", "H 0.548 -1.592 2.764", "H -0.203 -3.886 2.259", "H -1.105 -3.891 0.997", "H 2.155 -1.552 0.272", "H 1.769 -2.742 1.237"], "saddle 1": ["N -2.047 -0.067 -2.749", "Si -1.754 1.195 -1.648", "N -1.895 1.063 0.061", "F -3.151 2.055 -1.912", "N -0.513 2.282 -2.203", "Si 0.097 2.065 -3.817", "Si 0.086 3.501 -1.121", "O -0.636 -2.670 -0.618", "C 2.079 -0.461 4.072", "N 1.526 -0.553 2.682", "C 2.317 -1.554 1.894", "C 1.616 0.788 2.017", "C 0.093 -0.987 2.741", "O -0.777 -3.088 -3.176", "O 0.151 -0.265 -1.071", "O -2.819 -1.686 0.530", "H 0.772 -0.314 -1.810", "H -1.532 -0.941 -2.781", "H -1.066 0.881 0.619", "H -2.515 1.723 0.528", "H 0.777 0.755 -3.986", "H -0.969 2.167 -4.844", "H 1.098 3.131 -4.079", "H 0.809 4.536 -1.898", "H -1.033 4.149 -0.391", "H 1.021 2.951 -0.105", "H -2.968 -0.145 -3.173", "H 3.126 -0.141 4.010", "H 2.008 -1.449 4.542", "H 1.488 0.273 4.633", "H 1.902 -1.604 0.881", "H 3.362 -1.225 1.864", "H 2.236 -2.529 2.389", "H 1.021 1.504 2.596", "H 1.222 0.697 1.000", "H 2.669 1.095 1.995", "H 0.045 -1.963 3.238", "H -0.291 -1.063 1.718", "H -0.475 -0.240 3.308", "H -1.595 -3.578 -3.337", "H -0.718 -2.993 -2.165", "H -2.629 -0.730 0.402", "H -0.116 -1.238 -0.874", "H -2.004 -2.125 0.139", "H -0.017 -3.202 -0.099"], "intermediate 1": ["N 0.489 -3.052 -1.471", "Si 0.628 -1.442 -0.756", "N 0.433 -1.165 0.969", "F -1.133 -1.310 -0.925", "N 0.816 -0.048 -1.852", "Si -0.488 0.350 -2.917", "Si 2.297 0.844 -1.830", "O 3.114 -3.311 1.552", "C -1.682 3.606 2.245", "N -1.469 2.803 0.998", "C -1.859 3.621 -0.196", "C -2.310 1.563 1.050", "C -0.023 2.422 0.890", "O -0.295 -5.103 0.220", "O 2.384 -1.620 -0.493", "O 0.399 -3.544 2.429", "H 2.870 -1.956 -1.258", "H 1.336 -3.443 -1.881", "H 1.237 -0.757 1.442", "H -0.404 -0.652 1.233", "H 0.034 1.277 -3.961", "H -1.017 -0.835 -3.640", "H -1.631 1.054 -2.281", "H 2.086 2.106 -2.592", "H 2.710 1.249 -0.462", "H 3.447 0.155 -2.475", "H -0.277 -3.165 -2.134", "H -2.743 3.879 2.306", "H -1.058 4.506 2.190", "H -1.394 2.993 3.107", "H -1.695 3.020 -1.097", "H -2.918 3.890 -0.103", "H -1.236 4.523 -0.219", "H -2.018 0.984 1.935", "H -2.129 0.980 0.140", "H -3.363 1.859 1.117", "H 0.575 3.337 0.821", "H 0.106 1.806 -0.007", "H 0.253 1.847 1.781", "H 0.321 -5.832 0.050", "H 0.014 -4.359 -0.384", "H 0.347 -2.682 1.922", "H 2.881 -2.697 0.812", "H 0.122 -4.207 1.757", "H 2.245 -3.493 1.968"], "saddle 2": ["N -2.140 0.021 -2.883", "Si -1.350 0.671 -1.498", "N 0.307 0.226 -1.306", "F -1.114 2.212 -2.043", "N -1.866 -1.689 -0.446", "Si -3.433 -2.282 -0.689", "Si -0.939 -2.058 0.924", "O -2.235 1.090 -0.162", "C 1.272 0.784 3.829", "N 1.739 1.532 2.617", "C 2.463 0.592 1.700", "C 2.666 2.634 3.034", "C 0.556 2.117 1.905", "O -0.384 -3.102 -2.451", "O -0.306 -1.255 -4.636", "O 1.830 0.276 -3.661", "H -2.730 -0.802 -2.783", "H -2.625 0.713 -3.455", "H 0.852 0.902 -0.770", "H 0.512 -0.703 -0.944", "H -3.665 -3.660 -0.155", "H -3.765 -2.345 -2.147", "H -4.520 -1.439 -0.092", "H -1.054 -1.061 2.036", "H 0.520 -2.101 0.606", "H -1.265 -3.381 1.545", "H -2.493 0.299 0.339", "H 0.593 -0.012 3.504", "H 0.750 1.486 4.490", "H 2.147 0.361 4.335", "H 3.327 0.182 2.236", "H 2.790 1.150 0.815", "H 1.776 -0.211 1.411", "H 2.999 3.167 2.136", "H 2.121 3.312 3.702", "H 3.522 2.190 3.555", "H -0.117 1.302 1.620", "H 0.912 2.645 1.013", "H 0.049 2.811 2.586", "H -0.902 -2.577 -1.785", "H -0.321 -2.518 -3.236", "H -0.963 -0.755 -4.086", "H 0.536 -0.784 -4.447", "H 1.305 0.270 -2.812", "H 2.645 -0.206 -3.454"], "the products' complex": ["N -0.518 2.080 -3.477", "Si 0.096 1.596 -1.930", "N -0.560 2.740 -0.799", "F 1.731 1.844 -1.948", "N 1.424 -2.191 -1.337", "Si 0.422 -3.581 -1.457", "Si 3.088 -2.063 -0.933", "O -0.180 0.090 -1.566", "C 0.880 0.048 3.932", "N 0.458 -0.041 2.498", "C 1.522 0.551 1.623", "C -0.823 0.713 2.304", "C 0.250 -1.478 2.125", "O -2.416 -0.865 -0.667", "O -3.377 2.255 -3.209", "O -3.222 1.805 -0.404", "H -0.380 1.407 -4.232", "H -0.241 3.002 -3.818", "H -0.143 2.739 0.132", "H -0.616 3.709 -1.119", "H -0.493 -3.477 -2.624", "H -0.434 -3.803 -0.257", "H 1.286 -4.779 -1.617", "H 3.854 -3.168 -1.568", "H 3.609 -0.758 -1.413", "H 3.370 -2.137 0.530", "H 0.904 -1.286 -1.411", "H 0.090 -0.385 4.556", "H 1.815 -0.512 4.055", "H 1.032 1.104 4.186", "H 1.206 0.445 0.580", "H 1.640 1.609 1.884", "H 2.457 0.005 1.797", "H -1.117 0.637 1.253", "H -0.655 1.761 2.579", "H -1.590 0.266 2.948", "H 1.195 -2.015 2.265", "H -0.054 -1.523 1.075", "H -0.530 -1.896 2.771", "H -1.528 -0.506 -1.005", "H -2.215 -1.267 0.190", "H -3.469 2.104 -2.243", "H -2.398 2.201 -3.349", "H -3.061 0.833 -0.420", "H -2.307 2.184 -0.477"], "intermediate 2": ["N -0.285 -2.040 1.042", "Si 1.170 -1.116 -0.054", "N 1.619 -0.342 1.413", "F 2.386 -0.235 -0.896", "N 1.898 -2.705 -0.384", "Si 1.600 -3.442 -1.915", "Si 2.995 -3.338 0.788", "O 0.038 -0.675 -1.173", "C -0.704 4.764 0.054", "N -0.354 3.309 -0.006", "C 0.988 3.143 -0.656", "C -1.390 2.577 -0.806", "C -0.307 2.747 1.383", "O -2.510 -1.085 -0.889", "O -2.400 -3.670 -0.702", "O -2.625 -0.071 1.488", "H -0.803 -2.734 0.492", "H 0.106 -2.538 1.845", "H 2.346 0.365 1.432", "H 1.139 -0.431 2.302", "H 0.166 -3.790 -2.106", "H 1.979 -2.565 -3.055", "H 2.385 -4.697 -2.020", "H 4.199 -2.485 0.979", "H 3.456 -4.682 0.356", "H 2.349 -3.482 2.121", "H -0.990 -1.383 1.405", "H -0.740 5.156 -0.970", "H -1.683 4.867 0.536", "H 0.065 5.285 0.636", "H 1.731 3.682 -0.057", "H 0.937 3.561 -1.668", "H 1.229 2.075 -0.693", "H -1.115 1.517 -0.841", "H -2.362 2.705 -0.315", "H -1.412 3.001 -1.817", "H -0.026 1.690 1.320", "H 0.442 3.305 1.957", "H -1.298 2.858 1.836", "H -0.955 -0.856 -1.052", "H -3.024 -0.680 -1.601", "H -1.744 -3.950 -1.358", "H -2.490 -2.665 -0.841", "H -3.346 -0.515 1.956", "H -2.662 -0.434 0.536"], "saddle 3": ["N 3.108 -1.218 0.217", "Si 1.524 -1.094 -0.624", "N -0.346 -1.419 -1.200", "F 1.786 -2.645 -1.322", "N 1.906 -0.187 -2.129", "Si 2.555 -1.050 -3.472", "Si 1.684 1.522 -2.144", "O 0.658 -2.380 1.124", "C -4.444 1.360 1.188", "N -2.982 1.043 1.270", "C -2.400 1.684 2.495", "C -2.284 1.572 0.053", "C -2.795 -0.443 1.348", "O 0.960 0.224 0.287", "O 5.072 0.394 -0.798", "O 0.692 -0.551 2.830", "H 3.093 -0.883 1.179", "H 0.692 -1.689 1.926", "H -0.401 -1.963 -2.063", "H -0.836 -0.536 -1.358", "H 3.781 -1.824 -3.142", "H 1.587 -2.001 -4.086", "H 2.934 -0.086 -4.540", "H 2.537 2.251 -1.165", "H 2.062 2.039 -3.489", "H 0.277 1.943 -1.915", "H 4.318 -0.195 -0.461", "H -4.853 0.879 0.291", "H -4.937 0.973 2.088", "H -4.562 2.448 1.125", "H -2.916 1.284 3.375", "H -2.548 2.767 2.423", "H -1.331 1.444 2.538", "H -1.221 1.316 0.124", "H -2.728 1.103 -0.833", "H -2.420 2.659 0.018", "H -3.323 -0.813 2.235", "H -3.211 -0.893 0.439", "H -1.724 -0.656 1.424", "H 1.524 -0.543 3.324", "H 0.903 0.060 1.270", "H 3.508 -2.156 0.233", "H 1.305 -3.067 1.335", "H -0.863 -1.930 -0.481", "H 4.657 1.258 -0.938"]}, "run_times": ["search by a learned potential (OrbMol-v2) plus a model of solvation (45 atoms): 1,321 s on 32 vCPUs (AMD EPYC).", "convergence of saddles, with the descents to their ends, by B3LYP-D4 in C-PCM water, in PySCF, 13 runs (45 atoms): 1,026 to 4,137 s each on 16 vCPUs (AMD EPYC, Intel Xeon).", "relaxation of the lowest candidates by B3LYP-D4 in C-PCM water, in PySCF, 6 runs (45 atoms): 319 to 1,779 s each on 16 vCPUs (AMD EPYC, Intel Xeon).", "vibrations by B3LYP-D4 in C-PCM water, in PySCF, 14 runs (45 atoms): 1,178 to 5,369 s each on 32 vCPUs (AMD EPYC, Intel Xeon).", "def2-TZVPD single points in PySCF, in four functionals in SMD water, and in ωB97M-V also in C-PCM and a vacuum, 8 runs (45 atoms): 1,114 to 1,575 s each on 16 vCPUs (AMD EPYC, Intel Xeon).", "search by a learned potential (OrbMol-v2) plus a model of solvation, 3 runs (17 to 28 atoms): 186 to 2,044 s each on 16 vCPUs (AMD EPYC, Intel Xeon).", "relaxation of the lowest candidates by B3LYP-D4 in C-PCM water, in PySCF, 2 runs (17 to 28 atoms): 243 to 419 s each on 8 vCPUs (AMD EPYC, Intel Xeon).", "vibrations by B3LYP-D4 in C-PCM water, in PySCF, 2 runs (17 to 28 atoms): 257 to 659 s each on 16 vCPUs (AMD EPYC).", "search by a learned potential (OrbMol-v2) plus a model of solvation, 3 runs (3 to 10 atoms): 10 to 133 s each on 4 vCPUs (AMD EPYC).", "relaxation of the lowest candidates by B3LYP-D4 in C-PCM water, in PySCF, 3 runs (3 to 10 atoms): 17 to 53 s each on 4 vCPUs (AMD EPYC).", "vibrations by B3LYP-D4 in C-PCM water, in PySCF, 3 runs (3 to 10 atoms): 7 to 106 s each on 4 vCPUs (AMD EPYC).", "def2-TZVPD single points in PySCF, in four functionals in SMD water, and in ωB97M-V also in C-PCM and a vacuum, 5 runs (3 to 28 atoms): 18 to 758 s each on 4 vCPUs (AMD EPYC)."]}